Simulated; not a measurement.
{"formula": "SrPdPtBi2", "space_group": "P2_1/m", "property": "optical response and colour of a metal", "method": {"name": "r²SCAN+rVV10", "program": "dft", "known_error": "In our tests on 21 metals, its reflectance near 633 nm missed the measured one by 4 percentage points in the median, but by 19 to 28 in copper, TiN and AuAl₂, and in an earlier test by 38 in VN."}, "notes": ["The spectrum is that of independent particles, without local fields or spin–orbit coupling. The free electrons' damping isn't calculated, but taken as 0.1 eV. The transitions between bands are smeared by 0.1 eV, and their lifetimes, which would smooth peaks and dips, are left out.", "A reflectance is a flat surface's at normal incidence, and the colour is that of its mirror reflection in daylight. They and ε are means over polarisations. The film is free-standing and has that mean ε, and the sunlight is AM1.5G. The sphere is far smaller than the wavelength, and a value for a range is a mean over photon energy. The dip is the lowest clear local minimum from 390 to 750 nm, and its place is only rough.", "The lowest plasmon is taken as the first energy at which ε₁ rises through zero with an ε₂ under 2, or under 5 if that zero is sharp. The strongest peak of energy loss can lie far higher. Over 8 eV ε₁ often grazes zero, so the plasmon can be many eV wide, and another zero could have counted. Its energy hasn't been tested against measurement."], "values": {"unscreened_plasma_energy_of_free_electrons_eV": 3.86, "least_unscreened_plasma_energy_over_polarisations_eV": 2.98, "polarisation_of_plasmon_and_onset": "in the direction in which the crystal conducts best", "lowest_plasmon_eV": 11.11, "interband_onset_eV": null, "reflectance_percent": {"450 nm": 36, "550 nm": 44, "633 nm": 53, "650 nm": 55}, "permittivity_at_633_nm": {"ε1": -4.1, "ε2": 11}, "dip_in_reflectance": {"wavelength_nm": 480, "reflectance_percent": 32}, "interband_ε2": {"0.5 eV": 73, "0.75 eV": 43, "1 eV": 25, "1.25 eV": 20, "1.5 eV": 18, "2 eV": 10, "3 eV": 11, "5 eV": 7.6}, "plasmonic_quality_−ε1/ε2_at_633_nm": 0.39, "colour_CIELAB": {"L*": 72, "a*": 7, "b*": 10, "C*": 13}, "sunlight_absorbed_by_an_opaque_piece_percent": 43, "daylight_through_a_10_nm_film_percent": 44, "width_of_hyperbolic_range_eV": 0.0, "absorption_of_a_small_sphere_in_water_um2_per_um3": {"400 to 700 nm": 22, "700 to 1350 nm": 7.0}, "mean_interband_ε2_from_800_to_2500_nm": 32}, "structure": {"cell": {"a": 4.883, "b": 4.779, "c": 10.798, "beta": 91.53}, "sites": [["Sr", "2e", 0.2331, 0.25, 0.2381], ["Pd", "2e", 0.811, 0.25, 0.0006], ["Pt", "2e", 0.2479, 0.25, 0.6285], ["Bi", "2e", 0.2941, 0.25, 0.8786], ["Bi", "2e", 0.7457, 0.25, 0.5027]], "relaxed_in": "r²SCAN+rVV10", "starting_structure": "a calculated one from the Open Quantum Materials Database"}, "ground_state": {"method": "r²SCAN+rVV10", "program": "dft", "energy_above_hull_meV_per_atom": 8, "magnetic_order": "none"}, "notes_on_the_results": {"notes": ["The free electrons' plasma energy is 3.86 eV (4.3 along b, 4.2 nearly perpendicular to the bc plane and 3.0 at 8° from c). The plasmon is given for light polarised in the direction in which the crystal conducts best. That polarisation's ε₁ first rises through zero at 2.32 eV, but with an ε₂ of 7.7 that is too damped to count as a plasmon. The lowest zero that is sharp, or has little loss, is the plasmon at 11.11 eV.", "Up to 8 eV, the mean ε₂ of the transitions between bands has a local peak of 11 at 3.1 eV. For light polarised in the direction in which the crystal conducts best, the ε₂ of the transitions between bands is already over 1 at 0.3 eV, the lowest energy that is looked at, so no onset is given. A clear window, in which it stays under 1 just above the plasmon, is looked for only where the plasmon lies under 5 eV.", "At 633 nm, depending on the polarisation, the reflectance runs from 51 to 55%, a contrast of 4 points.", "Between 0.5 and 5 eV, a small sphere of it in water absorbs with its most prominent peak at 2.34 eV, where its cross-section for each volume is 29 μm² per μm³ and ε is −1.3 + 5.7i for the polarisation that absorbs most. By 5 eV that cross-section has risen further, to 60. The sphere's plasmon needs ε₁ near −3.5 and a small ε₂.", "From 3.07 eV to 3.79 eV, ε₁ is negative for one polarisation and positive for another, and that is the widest of several such stretches. But to count as hyperbolic it has to be larger in size than ε₂ in both, and no such range is 0.05 eV wide. Within that stretch it comes nearest at 3.32 eV, where ε is −1.3 + 10i nearly perpendicular to the bc plane and 1.4 + 11i at 9° from c."]}, "run_times": {"this_property": ["r²SCAN+rVV10 single point with independent-particle optics (10 atoms, 252 k-points, 126-point k-mesh for the optics, 178 bands, k·p interpolation between the k-points): 28 s on 16 vCPUs (AMD EPYC)."]}}